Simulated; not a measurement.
{"formula": "Fe15O16", "space_group": "C2/m", "property": "phonon spectrum", "method": {"name": "harmonic phonons by finite displacements in r²SCAN+U", "program": "Our DFT code for the forces and phonopy 4.13 for the interpolation, with our own scripts for the force constants and sums", "known_error": "In our tests of r²SCAN, 11 of 136 crystals with a measured structure had an imaginary mode, and in 7 crystals whose lowest mode was at 20i to 73i cm⁻¹, VASP's lay within 9 cm⁻¹ of it."}, "notes": ["The force constants are from frozen waves at 6 distinct wavevectors, on a superlattice that is at least 12 Å across.", "The LO–TO splitting is from Born charges and ε∞ found by perturbation theory in our DFT code with PBEsol+U, on the crystal as relaxed in PBEsol+U, with a U of 3.5 eV on Fe, so the longitudinal modes and the highest frequency are less sure than the rest.", "The optical frequencies at Γ are without the shift of the longitudinal modes.", "The zone's boundary is listed only where a wave doubles the cell.", "The forces are those of its calculated ferrimagnetic order at 0 K.", "The dispersion's lines are in the reciprocal axes of the conventional cell, and run from Γ up to the wave that doubles the primitive cell. A point with * is interpolated, which is least sure for the lowest branches, and can make a real mode imaginary. At ζ = 0 the longitudinal modes have their shift for that direction. Only the lowest and the highest modes are listed, and … stands for the rest.", "A negative frequency is an imaginary one.", "Wavevectors q are in the reciprocal axes of the conventional cell.", "The remaining notes are on the crystal's structure and ground state.", "In our tests on oxides, the gap in r²SCAN with a U missed measured ones by 0.5 eV on average, and was about as often too wide as too narrow.", "r²SCAN+U can choose the wrong magnetic order, or give one to a crystal that really has none.", "With a U, an order of the d orbitals can distort a crystal far more than it really does."], "caution": "Some of these results are doubtful; see the notes after them.", "structure": {"cell": {"a": 10.532, "b": 6.138, "c": 10.669, "beta": 107.6}, "sites": [["Fe", "2a", 0, 0, 0], ["Fe", "2b", 0, 0.5, 0], ["Fe", "2c", 0, 0, 0.5], ["Fe", "4e", 0.25, 0.25, 0], ["Fe", "4i", 0.246, 0, 0.7447], ["Fe", "4i", 0.2495, 0, 0.2338], ["Fe", "4i", 0.3173, 0, 0.467], ["Fe", "8j", 0.0026, 0.249, 0.2557], ["O", "4i", 0.1157, 0, 0.8568], ["O", "4i", 0.1257, 0, 0.3806], ["O", "4i", 0.3801, 0, 0.12], ["O", "4i", 0.3845, 0, 0.6513], ["O", "8j", 0.1299, 0.2392, 0.1189], ["O", "8j", 0.1322, 0.2614, 0.6268]], "relaxed_in": "r²SCAN+U (U = 2.5 eV on Fe)", "starting_structure": "a calculated one from the Materials Project"}, "values": {"has_imaginary_modes": true, "most_imaginary_frequency_cm-1": -409, "most_imaginary_at": "q = (1, 0, 1/2)", "highest_frequency_cm-1": 684, "optical_frequencies_at_gamma_cm-1": [-362, 82, 87, 90, 92, 122, 130, 135, 136, 140, 140, 142, 145, 147, 151, 153, 153, 154, 156, 160, 160, 163, 166, 167, 170, 172, 183, 188, 188, 196, 214, 229, 229, 229, 234, 242, 248, 261, 263, 266, 269, 277, 278, 282, 288, 292, 294, 302, 306, 309, 310, 311, 315, 316, 316, 323, 340, 341, 342, 343, 357, 358, 360, 363, 375, 381, 385, 395, 418, 422, 437, 440, 449, 459, 460, 468, 469, 471, 473, 492, 497, 502, 503, 509, 510, 540, 591, 593, 628, 656], "highest_longitudinal_frequency_at_gamma_cm-1": 676, "frequencies_at_zone_boundary_cm-1": {"q = (1, 0, 1/2)": [-409, 92, 96, 97, 98, 109, 117, 121, 127, 128, 130, 131, 132, 136, 139, 146, 148, 154, 155, 164, 168, 171, 172, 179, 179, 183, 190, 192, 194, 196, 198, 201, 203, 203, 214, 222, 232, 236, 237, 245, 246, 251, 254, 260, 264, 272, 277, 277, 280, 298, 310, 311, 314, 316, 318, 330, 330, 335, 340, 342, 345, 349, 351, 356, 370, 379, 384, 393, 395, 404, 417, 418, 418, 428, 438, 444, 455, 456, 460, 461, 474, 480, 485, 499, 508, 508, 534, 543, 575, 587, 597, 631, 632], "q = (1, 0, 0)": [-409, 88, 96, 100, 101, 105, 114, 116, 117, 127, 129, 129, 135, 138, 144, 153, 156, 159, 160, 164, 166, 169, 170, 181, 182, 182, 182, 184, 187, 189, 200, 207, 213, 214, 214, 219, 225, 226, 235, 246, 249, 253, 255, 263, 264, 267, 275, 280, 281, 288, 303, 313, 316, 316, 318, 325, 329, 335, 336, 349, 351, 358, 361, 363, 371, 372, 390, 391, 394, 394, 409, 414, 416, 434, 446, 446, 451, 455, 460, 463, 469, 479, 492, 497, 506, 510, 525, 549, 574, 587, 592, 632, 637], "q = (0, 0, 1/2)": [-362, 34, 38, 54, 58, 107, 108, 116, 118, 120, 124, 126, 136, 137, 141, 144, 144, 146, 148, 153, 153, 157, 160, 160, 160, 163, 164, 167, 172, 173, 187, 188, 207, 215, 223, 230, 234, 242, 244, 246, 255, 267, 269, 274, 282, 285, 289, 290, 292, 292, 298, 304, 307, 309, 317, 317, 328, 330, 331, 335, 336, 340, 341, 342, 366, 369, 373, 377, 389, 392, 395, 416, 422, 438, 447, 449, 462, 466, 467, 470, 475, 482, 496, 502, 505, 506, 509, 546, 556, 591, 593, 628, 684], "q = (1/2, 1/2, 1/2)": [-340, 97, 97, 101, 102, 103, 108, 112, 117, 129, 130, 132, 135, 138, 140, 147, 153, 154, 160, 161, 163, 168, 172, 177, 179, 182, 183, 186, 190, 191, 198, 198, 203, 206, 208, 213, 230, 231, 232, 245, 248, 258, 259, 268, 268, 274, 279, 289, 297, 298, 301, 309, 315, 318, 320, 326, 333, 335, 337, 343, 346, 356, 357, 358, 364, 368, 377, 381, 383, 404, 405, 421, 426, 431, 433, 449, 454, 456, 465, 466, 468, 486, 487, 501, 504, 507, 519, 550, 582, 585, 589, 629, 636], "q = (1/2, 1/2, 0)": [-337, 90, 94, 95, 97, 114, 116, 118, 123, 124, 130, 134, 135, 140, 145, 145, 151, 153, 156, 159, 162, 166, 170, 176, 176, 179, 180, 188, 192, 194, 197, 199, 200, 209, 211, 221, 227, 232, 244, 245, 247, 251, 259, 267, 267, 271, 286, 287, 296, 297, 304, 310, 311, 317, 322, 323, 330, 335, 338, 343, 347, 350, 353, 360, 366, 375, 380, 385, 389, 391, 399, 424, 426, 434, 436, 447, 449, 457, 466, 468, 476, 487, 490, 497, 501, 504, 517, 551, 580, 582, 591, 630, 633]}, "dispersion_cm-1": {"(ζ, 0, 0)": {"ζ = 0": [-362, 0, 0, 0, 82, 87, 90, 92, 122, 130, 136, 136, 140, 141, 142, 145, 147, "…", 568, 591, 593, 628, 661], "ζ = 1/2*": [-384, 50, 52, 89, 100, 106, 109, 114, 121, 125, 127, 131, 137, 141, 142, "…", 573, 590, 592, 628, 651], "ζ = 1": [-409, 88, 96, 100, 101, 105, 114, 116, 117, 127, 129, 129, 135, 138, 144, 153, "…", 574, 587, 592, 632, 637]}, "(0, ζ, 0)": {"ζ = 0": [-362, 0, 0, 0, 82, 87, 90, 92, 124, 131, 135, 136, 140, 140, 142, 145, 148, "…", 566, 591, 593, 628, 656], "ζ = 1/2*": [-335, 79, 89, 109, 110, 113, 117, 121, 126, 128, 130, 131, 134, 136, 145, "…", 581, 583, 588, 629, 634], "ζ = 1": [-409, 88, 96, 100, 101, 105, 114, 116, 117, 127, 129, 129, 135, 138, 144, 153, "…", 574, 587, 592, 632, 637]}, "(0, 0, ζ)": {"ζ = 0": [-362, 0, 0, 0, 82, 87, 90, 92, 122, 130, 136, 136, 140, 140, 142, 145, 147, "…", 546, 591, 593, 628, 676], "ζ = 1/4*": [-362, 20, 23, 58, 67, 71, 103, 106, 121, 130, 132, 133, 136, 142, 142, "…", 551, 591, 593, 628, 680], "ζ = 1/2": [-362, 34, 38, 54, 58, 107, 108, 116, 118, 120, 124, 126, 136, 137, 141, "…", 556, 591, 593, 628, 684]}}, "density_of_states": {"bin_width_cm-1": 40, "percent_of_modes": [0, 1, 6, 14, 12, 7, 8, 9, 9, 6, 6, 7, 5, 2, 3, 2, 1, 0], "percent_imaginary": 1.1}, "mean_frequency_cm-1": null, "zero_point_energy_meV_per_atom": null, "vibrational_entropy_J_per_K_mol_atoms": null, "isochoric_heat_capacity_J_per_K_mol_atoms": null}, "ground_state": {"method": "r²SCAN+U", "program": "our DFT code", "energy_above_hull_meV_per_atom": 57, "magnetic_order": "ferrimagnetic"}, "notes_on_the_results": {"notes": ["There are imaginary modes at 6 of the 6 wavevectors that were calculated. The lowest calculated mode is 409i cm⁻¹ at q = (1, 0, 1/2). It has 86% of its kinetic energy on O and 14% on Fe. O moves furthest. So the crystal, as calculated, would distort at 0 K.", "The sums over the modes don't count as values, since they need every mode to be real. With every imaginary mode, which is 1.1% of all, taken as a real one of the same size, the sums over the zone give a mean frequency of 299 cm⁻¹, a zero-point energy of 55.5 meV per atom, and at 298 K an entropy of 21.5 and a heat capacity of 20.6 J/(K·mol of atoms). The lowest gap in the spectrum runs from 597 to 626 cm⁻¹.", "In a magnet with a gap, an imaginary mode of over half the spectrum's highest frequency may mean that the electrons' calculated state is itself unstable, or nearly so, to another order of charges or orbitals. Its size may then be far off, and it needn't show that the real crystal distorts.", "Its d or f orbitals are ordered, and how its modes split depends on which of their states the search found.", "The remaining notes are on the crystal's structure and ground state.", "The crystal's relaxation began in space group R-3m with 31 atoms in the primitive cell, and didn't keep that symmetry.", "The lowest calculated mixture of competing phases rests on the fitted energy of Fe, with which that metal's compounds are usually off by 0.1 eV for each of its atoms, and seldom by over 0.3. Alloys and other metal-rich compounds of Fe are left out in r²SCAN+U, and one of them might lower the mixture."]}, "run_times": {"this_property": ["Our DFT code, r²SCAN+U single point, 248 runs (spin-polarised): from 70 s (31 atoms, 120 k-points) to 28 min (62 atoms, 60 k-points) on 16 vCPUs, summing to 58 h.", "Our DFT code, PBEsol+U single point, 2 runs (31 atoms, 30 k-points, spin-polarised): 42 to 85 s each on 4 vCPUs (Intel Xeon).", "Our DFT code, PBEsol+U single point (31 atoms, 108 k-points, spin-polarised): 50 s on 16 vCPUs (Intel Xeon).", "Our DFT code, PBEsol+U search for the lowest filling of the orbitals (31 atoms, 15 k-points, spin-polarised, light settings): 2.9 min on 16 vCPUs (Intel Xeon).", "Our DFT code, PBEsol+U relaxation (31 atoms, 30 k-points, spin-polarised, 8 steps): 34 s on 16 vCPUs (Intel Xeon).", "Our DFT code, PBEsol+U single point with band energies, 3 runs (31 atoms, 108 k-points, spin-polarised): from 24 s (bands at 11 k-points) to 87 s (bands at 80 k-points) on 16 vCPUs (Intel Xeon), summing to 2.8 min.", "Our DFT code, PBEsol+U DFPT permittivity and Born charges with their ground state (31 atoms, 75 k-points, 144-point k-mesh for the field's response in a reduced basis, spin-polarised): 14 min on 32 vCPUs (Intel Xeon).", "phonopy, phonon spectrum and thermal properties from given force constants (31 atoms): 13 s on 4 vCPUs (AMD EPYC).", "phonopy, phonon density of states from given force constants (31 atoms): 5 s on 4 vCPUs (AMD EPYC).", "phonopy, phonon dispersion from given force constants (31 atoms): 2 s on 4 vCPUs (AMD EPYC).", "Together these used 935 vCPU-hours."]}}